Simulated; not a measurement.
{"formula": "PbTe", "space_group": "Fm-3m", "property": "point defect", "of": {"defect": "Tl on Pb's site"}, "method": {"name": "DD-RSH-CAM supercell at one k-point, with the atoms held where r²SCAN+rVV10 left them after a search in PBEsol, and corrected for its size", "program": "VASP 6.6.1, with our DFT code for the band gap and the permittivities, our DFT code for the step to the valence-band top, and pydefect 0.10.1 for the correction", "known_error": "Four deep acceptors' levels were 0.4 to 1.2 eV deeper than measured. Any check of this hybrid's levels against measurement, here or in the notes, used r²SCAN's step from the supercell's highest filled level to the valence-band top. None was repeated with the hybrid's own step, which is used here. That step is calculated in our DFT code, and is taken to be the same in VASP."}, "notes": ["Charges from +1 to −1 were calculated, in a supercell of 54 atoms whose images lie 13.8 Å apart. There, at one mean-value k-point, away from Γ, VASP relaxed eight defect structures with PBEsol, and then, with r²SCAN+rVV10, the best at each charge that the defect held. A relaxation stops, often at its first step in the second functional, once it is predicted to gain under 4 meV more in the first or 8 meV in the second, and that gain is counted. One that runs out of steps may have up to 50 meV left. The size correction (after Kumagai and Oba) uses a static permittivity of over 200.", "Spin–orbit coupling is left out, and could move a level in the 6p shell of Tl by half an eV or more, though hardly one in its 6s shell.", "Only the nearest neighbours are listed, so longer bonds may be left out.", "A shallow level's depth isn't the hybrid's own, since the model takes its mass and permittivity from the study in r²SCAN.", "The remaining notes are on the crystal's structure and ground state.", "The ground state's two gaps alone don't show whether spin–orbit coupling has inverted the bands.", "Without spin–orbit coupling, the gap in r²SCAN+rVV10 of a compound of Pb, Bi or Po can be far wider than the real one, as it is in PbTe and Bi₂Te₃.", "With spin–orbit coupling a gap in r²SCAN+rVV10 is usually too narrow, unless the bands are inverted, so it needn't be nearer the real one than the gap without."], "caution": "The crystal's structure or ground state is in some doubt; see the notes after the results.", "values": {"host_band_gap_eV": 0.93, "stable_charges": [0, -1], "further_charges_may_be_stable": true, "transition_levels": [{"charges": "0/-1", "above_valence_band_eV": 0.0, "below_conduction_band_eV": 0.93, "kind": "shallow acceptor"}]}, "structure": {"cell": {"a": 6.491}, "sites": [["Pb", "4a", 0, 0, 0], ["Te", "4b", 0.5, 0.5, 0.5]], "relaxed_in": "r²SCAN+rVV10", "starting_structure": "a calculated one from the Materials Project"}, "ground_state": {"method": "r²SCAN+rVV10", "program": "our DFT code", "energy_above_hull_meV_per_atom": 0, "magnetic_order": "none"}, "notes_on_the_results": {"notes": ["VASP then ran DD-RSH-CAM on four of the defect's structures and on the perfect cell, with the atoms held. Those are the states that were stable in r²SCAN or might become so, and the hybrid hasn't tested any other charge. The valence-band top is the perfect cell's highest level, moved by DD-RSH-CAM's own step from its k-point to the true top, and the gap of 0.9 eV is DD-RSH-CAM's by our DFT code. These values leave out spin–orbit coupling, which narrows the ground state's gap by 0.93 eV. The step from the perfect cell's highest filled level to the valence-band top is 0.34 eV, by two DD-RSH-CAM runs in our DFT code on r²SCAN+rVV10's structures: the perfect supercell at its one k-point, and the crystal's own cell on a k-mesh. Having only one k-point shifts that level, usually downwards through the exact exchange, and counting the step from it cancels that error. DD-RSH-CAM's share of exact exchange falls from 100% at short range to 4% at long range, which is the inverse of the crystal's electronic permittivity, and is half way between at 0.4 Å.", "As the Fermi level rises through the gap, the defect's charge goes from 0 to −1. (0/−1) is shallow: no deeper state of its hole was found, and a hydrogen-like model with a calculated band mass of 0.15 free-electron masses binds it by under 0.01 eV. No positive state was found to be stable in the gap (but no starting structure put a second hole into the first one's distortion).", "Counting from the valence-band top, the study from r²SCAN+rVV10's energies, in HSE06's gap of 1.1 eV, has (0/−1) at 0.04 eV. That puts (0/−1) 1.11 eV below HSE06's conduction-band bottom. That study's energy at a charge of 0 isn't plain r²SCAN's, whose self-interaction tends to spread a carrier. The trapped hole's energy is taken from its orbital, as calculated in the same structure without that carrier.", "At a charge of −1, it has 6 Te at 3.34 Å, where Pb had 6 Te at 3.25 Å.", "The remaining notes are on the crystal's structure and ground state.", "The crystal's relaxation moved far from the starting structure.", "The crystal's relaxation began in space group Pnma with 8 atoms in the primitive cell, and ended within 0.03 Å of the higher symmetry of space group Fm-3m."]}, "run_times": {"this_property": ["Our DFT code, r²SCAN DFPT permittivity and Born charges with their ground state (2 atoms, 7×7×7 k-mesh, 11×11×11 k-mesh for the density and further k-points of its own for the field's response): 34 s on 4 vCPUs (AMD EPYC).", "Our DFT code, RPA@r²SCAN dielectric matrix at one q-point with its ground state (2 atoms, 2×2×2 k-mesh, 614 empty bands, 150 eV screening cutoff): 3 s on 4 vCPUs (AMD EPYC).", "Our DFT code, DD-RSH-CAM single point (2 atoms, 6×6×6 k-mesh): 8 s on 16 vCPUs (AMD EPYC).", "Our DFT code, DD-RSH-CAM's screened stand-in single point with band energies (2 atoms, 6×6×6 k-mesh, bands at 1 k-point): 15 s on 16 vCPUs (AMD EPYC).", "Our DFT code, r²SCAN single point, 2 runs (2 atoms): 3 s (8×8×8 k-mesh) and 6 s (5×5×5 k-mesh) on 4 vCPUs (Intel Xeon).", "Our DFT code, r²SCAN single point with band energies, 3 runs (2 atoms): from 3 s (5×5×5 k-mesh, bands at 47 k-points) to 6 s (5×5×5 k-mesh, bands at 13 k-points) on 4 vCPUs, summing to 13 s.", "Our DFT code, HSE06 single point with band energies (2 atoms, 6×6×6 k-mesh, bands at 1 k-point): 8 s on 16 vCPUs (AMD EPYC).", "Our DFT code, r²SCAN DFPT Γ-point phonons, permittivity and Born charges with their ground state (2 atoms, 7×7×7 k-mesh, 11×11×11 k-mesh for the density and further k-points of its own for the field's response): 46 s on 4 vCPUs (AMD EPYC).", "Our DFT code, r²SCAN DFPT Γ-point phonons with their ground state (2 atoms, 11×11×11 k-mesh): 12 s on 4 vCPUs (AMD EPYC).", "pydefect, finite-size charge corrections, 13 runs: 2 s each on 4 vCPUs (AMD EPYC), summing to 26 s.", "Our DFT code, DD-RSH-CAM single point of the perfect supercell for the step to the valence-band top (54 atoms, 1 k-point): 24 s on 16 vCPUs (Intel Xeon).", "Our DFT code, DD-RSH-CAM single point with band edges for the step to the valence-band top (2 atoms, 392 k-points): 7 s on 16 vCPUs (Intel Xeon).", "Its runs, timed or not, include those on the perfect crystal, and the semilocal search for the defect's structures."]}}